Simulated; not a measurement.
{"material": "Fddd TiGe₂(010) on I4/mmm MoSi₂(110)", "family": "joints between two conductors", "design": {"substrate": "MoSi2", "film": "TiGe2", "fit": 1}, "method": "One abrupt interface between two stoichiometric slabs in vacuum, at 0 K, with the film strained to the substrate. Indices are on the axes of each space group's standard setting. Each crystal was relaxed beforehand in r²SCAN+rVV10 in VASP. The learned potential PET-MAD ranked its faces and endings, and with D3 chose the arrangement, and but for magnetic metals and some other magnets set the film's thinning and inner displacements and each slab's far face, which DFT holds as they are. r²SCAN+rVV10 in our DFT code (PAW, 480 eV, dipole correction) relaxed up to 6 Å on each side of the interface, and the same atoms of each slab alone, for up to three pairs of endings. The values are those of the pair with the highest work of separation less the cost of its two cuts, which is the potential's less what the bare slabs gain in DFT.", "check_against_measurements": {"summary": "The works were compared with published values for 30 pairs. The 6 pairs of solid elements, whose values rest on estimated surface energies, were 0.27 J/m² off (root mean square), but the 24 of a metal on a carbide, nitride or boride, mostly measured as liquid drops and then raised by 28% (the median by which the solid metals' calculated surface energies exceed their liquids' measured surface tensions), were 1.3 J/m² too high on average, and their differences hardly beat predicting none (1.15 against 1.26 J/m²). The work functions of 41 faces, nearly all of elements, were 0.31 eV off, and 0.11 eV too low on average. Works between other compounds, and the distance, are unchecked. About a fifth of the library was added after this comparison: most of its magnets, ordered alloys and semimetals, every crystal of over 24 atoms, and those with Pr, Nd or a noble gas.", "properties": {"work of separation": {"bar": "missed, with an error in a change of 1.18 J/m², against a bar of 0.45 and 1.44 for predicting no change", "least_change_taken_as_resolved": "1.45 J/m²"}, "contact potential": {"bar": "missed, with an error in a change of 0.41 eV, against a bar of 0.30 and 0.82 for predicting no change", "least_change_taken_as_resolved": "0.45 eV"}}}, "warnings": ["Nothing tests how far the two crystals would react in time, or whether this interface could be grown. Other faces, endings or oxygen contents can give very different values."], "substrate": {"formula": "MoSi2", "space_group": "I4/mmm", "lattice_lengths_A": [3.198, 3.198, 7.817], "face": "(110)", "cells_in_the_ending": 1, "outer_planes_before_relaxing": "MoSi₂, MoSi₂ at 2.3 Å", "on_the_relaxed_bare_face": "each element's outermost atom lies at a depth of 0.0 Å for Si and 0.1 Å for Mo", "bare_work_function_eV": 4.17}, "film": {"formula": "TiGe2", "space_group": "Fddd", "lattice_lengths_A": [5.016, 8.589, 8.74], "face": "(010)", "cells_in_the_ending": 1, "outer_planes_before_relaxing": "Ge, Ti at 0.7 Å, Ge at 1.4 Å, Ge at 2.1 Å", "on_the_relaxed_bare_face": "each element's outermost atom lies at a depth of 0.0 Å for Ge and 0.7 Å for Ti", "note": "The lattice lengths are the unstrained crystal's, and the bare levels the strained film's.", "bare_work_function_eV": 4.62}, "fit": "3 cells of TiGe₂(010) on 4 of MoSi₂(110), with [301] along [1-11], in 70.7 Å² and 126 atoms; the film is strained by +3.9% and +3.5% in the plane and −1.4% along its normal", "values": {"work_of_separation_J_per_m2": 2.59, "shortest_distance_across_A": 2.4, "contact_potential_eV": 0.45}, "standard_errors": {}, "definitions": {"work_of_separation_J_per_m2": "The energy to part the interface into two relaxed slabs, with the film still strained.", "shortest_distance_across_A": "The shortest distance between an atom of the substrate and one of the film.", "contact_potential_eV": "The film's work function less the substrate's, on the bare faces that join."}, "search": ["the learned potential PET-MAD, with D3's dispersion, relaxed 32 placings, and has a work of separation of 2.75 J/m² for this one", "MoSi₂ ends, before relaxing and in one cell of its face, in MoSi₂, MoSi₂ at 2.3 Å", "TiGe₂ ends, before relaxing and in one cell of its face, in Ge, Ti at 0.7 Å, Ge at 1.4 Å, Ge at 2.1 Å"], "other_endings": [], "bonding": "shortest distance across 2.40 Å (Ge–Si, the film's atom first); contacts within 1.17 times their covalent radii and 0.7 Å of both atoms' shortest: Ge–Si 5.7 per nm² at 2.40–2.46 Å, Ge–Mo 8.5 per nm² at 2.50–3.12 Å, Ti–Si 5.7 per nm² at 2.68–2.78 Å, Ti–Mo 5.7 per nm² at 2.92–3.28 Å", "structure": {"cell_A": [[9.031, 0.0, 0.0], [-4.502, 7.829, 0.0], [0.0, 0.0, 38.4]], "symbols": "Mo Si Si Mo Si Si Mo Si Si Mo Si Si Mo Si Si Mo Si Si Mo Si Si Mo Si Si Mo Si Si Mo Si Si Mo Si Si Mo Si Si Mo Si Si Mo Si Si Mo Si Si Mo Si Si Mo Si Si Mo Si Si Mo Si Si Mo Si Si Mo Si Si Mo Si Si Mo Si Si Mo Si Si Ge Ti Ge Ge Ti Ge Ge Ti Ge Ge Ti Ge Ge Ti Ge Ge Ti Ge Ge Ti Ge Ge Ti Ge Ge Ti Ge Ge Ti Ge Ge Ti Ge Ge Ti Ge Ge Ti Ge Ge Ti Ge Ge Ti Ge Ge Ti Ge Ge Ti Ge Ge Ti Ge", "substrate_atoms": 72, "positions_from_the_learned_potential_A": [[1.14, 1.96, 6.98], [-1.14, 3.28, 6.89], [3.41, 0.65, 6.89], [0.0, 0.0, 9.16], [2.25, 1.31, 9.12], [0.02, 2.61, 9.12], [1.13, 1.96, 11.39], [-1.13, 3.27, 11.39], [3.4, 0.65, 11.39], [4.53, 7.83, 13.63], [2.25, 1.31, 13.62], [0.02, 2.6, 13.62], [1.14, 1.96, 15.87], [-1.12, 3.26, 15.87], [3.42, 0.64, 15.88], [9.02, 0.0, 18.02], [2.2, 1.22, 18.02], [0.0, 2.56, 18.16], [-1.11, 5.88, 6.98], [-3.39, 7.19, 6.89], [1.16, 4.56, 6.89], [-2.25, 3.92, 9.16], [0.0, 5.23, 9.12], [-2.24, 6.52, 9.12], [-1.12, 5.87, 11.39], [-3.38, 7.18, 11.39], [1.15, 4.56, 11.39], [-2.25, 3.92, 13.63], [-0.0, 5.23, 13.63], [-2.23, 6.51, 13.63], [-1.11, 5.88, 15.9], [-3.37, 7.17, 15.86], [1.15, 4.55, 15.9], [-2.24, 3.91, 18.02], [0.03, 5.22, 18.12], [-2.25, 6.51, 18.16], [5.65, 1.96, 6.98], [3.38, 3.28, 6.89], [7.92, 0.65, 6.89], [4.52, 0.0, 9.16], [6.77, 1.31, 9.12], [4.53, 2.61, 9.12], [5.65, 1.96, 11.39], [3.38, 3.27, 11.39], [7.91, 0.65, 11.39], [0.02, 7.83, 13.64], [6.76, 1.31, 13.62], [4.53, 2.6, 13.62], [5.64, 1.96, 15.87], [3.37, 3.27, 15.88], [7.9, 0.65, 15.87], [4.53, 0.03, 18.12], [6.78, 1.36, 18.15], [4.58, 2.7, 18.02], [3.4, 5.88, 6.98], [1.13, 7.19, 6.89], [5.67, 4.56, 6.89], [2.27, 3.92, 9.16], [4.52, 5.23, 9.12], [2.28, 6.52, 9.12], [3.4, 5.87, 11.39], [1.13, 7.18, 11.39], [5.66, 4.56, 11.39], [2.26, 3.92, 13.64], [4.51, 5.23, 13.63], [2.28, 6.52, 13.63], [3.39, 5.87, 15.9], [1.13, 7.19, 15.9], [5.65, 4.58, 15.86], [2.25, 3.88, 18.12], [4.54, 5.23, 18.16], [2.25, 6.52, 18.13], [1.14, 5.58, 31.51], [3.32, 1.87, 30.83], [3.45, 4.5, 30.4], [1.15, 3.27, 29.78], [1.14, 5.89, 28.85], [3.4, 1.94, 28.15], [3.4, 4.57, 27.57], [1.13, 3.28, 26.87], [1.14, 5.88, 26.12], [3.4, 1.97, 25.39], [3.38, 4.57, 24.7], [1.13, 3.29, 24.04], [1.14, 5.87, 23.29], [3.39, 1.97, 22.6], [-1.09, 7.2, 21.91], [1.25, 3.32, 20.92], [1.14, 5.88, 20.51], [3.4, 1.95, 19.98], [5.65, 2.97, 31.51], [3.33, 7.09, 30.83], [-1.07, 1.89, 30.4], [5.66, 0.66, 29.78], [5.65, 3.28, 28.85], [3.41, 7.16, 28.15], [-1.12, 1.96, 27.57], [5.65, 0.67, 26.87], [5.65, 3.28, 26.12], [3.4, 7.19, 25.39], [-1.13, 1.97, 24.62], [5.66, 0.64, 24.04], [5.66, 3.21, 23.33], [3.41, 7.17, 22.69], [3.38, 4.57, 21.91], [5.55, 0.61, 20.93], [5.62, 3.26, 20.54], [3.5, 7.07, 20.19], [1.13, 0.36, 31.51], [-1.19, 4.48, 30.83], [-1.06, 7.11, 30.4], [-3.36, 5.88, 29.78], [1.13, 0.67, 28.85], [-1.11, 4.55, 28.15], [-1.11, 7.18, 27.57], [-3.38, 5.89, 26.87], [1.13, 0.67, 26.12], [-1.12, 4.58, 25.39], [-1.11, 7.2, 24.7], [-3.37, 5.88, 24.0], [1.13, 0.72, 23.33], [-1.14, 4.61, 22.69], [-1.12, 1.97, 21.76], [-3.36, 5.88, 21.37], [1.16, 0.68, 20.54], [-1.2, 4.64, 20.19]], "relaxed_positions_A": [[1.14, 1.96, 6.98], [-1.14, 3.28, 6.89], [3.41, 0.65, 6.89], [0.0, 0.0, 9.16], [2.25, 1.31, 9.12], [0.02, 2.61, 9.12], [1.13, 1.96, 11.39], [-1.13, 3.27, 11.39], [3.4, 0.65, 11.39], [4.53, 7.83, 13.64], [2.25, 1.31, 13.64], [0.02, 2.6, 13.63], [1.14, 1.96, 15.87], [-1.12, 3.26, 15.88], [3.41, 0.64, 15.92], [9.02, 0.01, 18.03], [2.19, 1.22, 18.08], [0.0, 2.56, 18.15], [-1.11, 5.88, 6.98], [-3.39, 7.19, 6.89], [1.16, 4.56, 6.89], [-2.25, 3.92, 9.16], [0.0, 5.23, 9.12], [-2.24, 6.52, 9.12], [-1.12, 5.87, 11.39], [-3.38, 7.18, 11.39], [1.15, 4.56, 11.39], [-2.25, 3.92, 13.64], [0.0, 5.23, 13.65], [-2.23, 6.52, 13.64], [-1.1, 5.88, 15.9], [-3.37, 7.17, 15.88], [1.15, 4.55, 15.94], [-2.24, 3.91, 18.03], [0.03, 5.23, 18.18], [-2.25, 6.51, 18.17], [5.65, 1.96, 6.98], [3.38, 3.28, 6.89], [7.92, 0.65, 6.89], [4.52, 0.0, 9.16], [6.77, 1.31, 9.12], [4.53, 2.61, 9.12], [5.65, 1.96, 11.39], [3.38, 3.27, 11.39], [7.91, 0.65, 11.39], [0.01, 7.83, 13.64], [6.76, 1.31, 13.63], [4.53, 2.6, 13.64], [5.64, 1.95, 15.87], [3.37, 3.27, 15.92], [7.9, 0.65, 15.88], [4.53, 0.02, 18.17], [6.78, 1.36, 18.15], [4.6, 2.69, 18.09], [3.4, 5.88, 6.98], [1.13, 7.19, 6.89], [5.67, 4.56, 6.89], [2.27, 3.92, 9.16], [4.52, 5.23, 9.12], [2.28, 6.52, 9.12], [3.4, 5.87, 11.39], [1.13, 7.18, 11.39], [5.66, 4.56, 11.39], [2.26, 3.92, 13.64], [4.51, 5.23, 13.64], [2.28, 6.52, 13.65], [3.38, 5.87, 15.91], [1.12, 7.19, 15.94], [5.65, 4.57, 15.88], [2.25, 3.89, 18.18], [4.53, 5.23, 18.17], [2.25, 6.51, 18.18], [1.12, 5.57, 31.62], [3.31, 1.86, 30.94], [3.44, 4.49, 30.51], [1.14, 3.26, 29.89], [1.13, 5.88, 28.96], [3.39, 1.93, 28.26], [3.39, 4.56, 27.69], [1.12, 3.27, 26.98], [1.13, 5.88, 26.24], [3.38, 1.96, 25.51], [3.39, 4.56, 24.78], [1.12, 3.29, 24.11], [1.14, 5.88, 23.37], [3.39, 1.96, 22.69], [-1.09, 7.21, 21.99], [1.21, 3.31, 21.03], [1.14, 5.88, 20.53], [3.39, 1.95, 20.03], [5.64, 2.96, 31.62], [3.32, 7.08, 30.94], [-1.08, 1.88, 30.51], [5.65, 0.65, 29.89], [5.64, 3.27, 28.96], [3.4, 7.15, 28.26], [-1.13, 1.95, 27.69], [5.63, 0.66, 26.98], [5.64, 3.27, 26.24], [3.39, 7.18, 25.51], [-1.12, 1.96, 24.71], [5.65, 0.65, 24.11], [5.66, 3.24, 23.41], [3.39, 7.15, 22.71], [3.37, 4.55, 22.0], [5.59, 0.62, 21.05], [5.59, 3.26, 20.61], [3.51, 7.11, 20.2], [1.11, 0.35, 31.62], [-1.21, 4.47, 30.94], [-1.07, 7.1, 30.51], [-3.37, 5.87, 29.89], [1.12, 0.66, 28.96], [-1.12, 4.54, 28.26], [-1.12, 7.17, 27.69], [-3.39, 5.88, 26.98], [1.12, 0.66, 26.24], [-1.13, 4.57, 25.51], [-1.11, 7.19, 24.78], [-3.38, 5.88, 24.11], [1.12, 0.69, 23.41], [-1.12, 4.6, 22.72], [-1.12, 1.97, 21.86], [-3.37, 5.88, 21.46], [1.17, 0.67, 20.62], [-1.23, 4.62, 20.2]], "largest_force_eV_per_A": 0.027}, "run_times": ["structure search with the learned potential PET-MAD and D3 (126 atoms): 132 s on 16 vCPUs (Intel Xeon).", "r²SCAN+rVV10 relaxation of a slab in our DFT code, 3 runs (54 to 126 atoms): 54 to 230 s each on 16 vCPUs (Intel Xeon).", "r²SCAN+rVV10 single point of a slab in our DFT code, 3 runs (54 to 126 atoms): 52 to 183 s each on 16 vCPUs (AMD EPYC, Intel Xeon)."]}